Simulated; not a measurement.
{"formula": "K2ReOCl5", "space_group": "Pnma", "property": "effective masses", "method": {"name": "r²SCAN+rVV10 without spin–orbit coupling or phonons, as the bare bands' conductivity masses, averaged over each edge's carriers at 300 K", "program": "The DFT code and BoltzTraP2 26.3.1"}, "notes": ["A carrier's mass is the harmonic mean over directions.", "The distance to the next band is the least at one k-point, among the states within 0.1 eV of the edge.", "Spin–orbit coupling on its heavy atoms can change the masses markedly.", "Values are capped at 50 mₑ. A heavier mass is only rough, and the interpolation's noise can make it far too light."], "caution": "Some of these results are doubtful; see the notes after them.", "structure": {"cell": {"a": 12.973, "b": 9.917, "c": 6.657}, "sites": [["K", "8d", 0.1397, 0.0012, 0.1753], ["Re", "4c", 0.4042, 0.25, 0.1675], ["O", "4c", 0.0041, 0.25, 0.489], ["Cl", "4c", 0.2506, 0.25, 0.4004], ["Cl", "4c", 0.2739, 0.25, 0.9175], ["Cl", "4c", 0.4992, 0.25, 0.4743], ["Cl", "8d", 0.1087, 0.5107, 0.6871]], "relaxed_in": "r²SCAN+rVV10", "starting_structure": "a calculated one from the Materials Project"}, "values": {"electron_mass_mₑ": 4.2, "electron_masses_by_direction_mₑ": {"along b": 1.6, "along a": 16, "along c": "over 50"}, "electron_density_of_states_mass_mₑ": 7.5, "effective_density_of_conduction_states_at_300_K_per_cm3": 5.1e+20, "conduction_bottom_at": "Γ", "distance_to_the_next_conduction_band_eV": 0.0, "hole_mass_mₑ": 7.5, "hole_masses_by_direction_mₑ": {"along b": 2.8, "along a": 30, "along c": "over 50"}, "hole_density_of_states_mass_mₑ": 8.4, "effective_density_of_valence_states_at_300_K_per_cm3": 6.1e+20, "valence_top_at": "Γ", "distance_to_the_next_valence_band_eV": 0.0}, "ground_state": {"method": "r²SCAN+rVV10", "program": "dft", "energy_above_hull_meV_per_atom": 28, "magnetic_order": "none"}, "notes_on_the_results": {"notes": ["Electrons, whose edge lies at Γ: 1.58 mₑ along b, 15.9 along a and 56 along c, with a harmonic mean of 4.19. Their density-of-states mass, with all bands and valleys, is 7.48 mₑ. At the edge's own wavevector, the next band lies 0.07 eV higher. Among the states within 0.1 eV of the edge, that vertical distance falls to zero.", "Holes, whose edge lies at Γ: 2.84 mₑ along b, 30.2 along a and 63 along c, with a harmonic mean of 7.48. Their density-of-states mass, with all bands and valleys, is 8.35 mₑ. At the edge's own wavevector, the next band lies 0.05 eV lower. Among the states within 0.1 eV of the edge, that vertical distance falls to zero.", "The gap of these bands, 1.03 eV, is well under HSE06's with spin–orbit coupling, 2.25, so their edges may be other states than the real ones, or have other shapes.", "The remaining notes are on the crystal's structure and ground state.", "At its size, the gap in r²SCAN+rVV10 is typically 20 to 40% too narrow, by our tests, and can be under half the real one."], "on_the_method": {"known_error": "We have no test on bands as narrow as its electrons' and holes', whose masses depend strongly on the functional, and whose real carriers often hop as small polarons."}}, "run_times": {"this_property": ["r²SCAN+rVV10 single point with band energies, 5 runs (36 atoms, 12 k-points): from 20 s (bands at 24 k-points) to 2.0 min (bands at 320 k-points) on 16 vCPUs (AMD EPYC), summing to 5.8 min.", "BoltzTraP2, band interpolation and Boltzmann transport (36 atoms, 12 bands, 284 irreducible k-points): 4 s on 4 vCPUs (AMD EPYC).", "Together these used 94 vCPU-minutes."]}}